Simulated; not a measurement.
{"material": "ZnSe/In₀.₃₇₅Al₀.₄₃₇₅Ga₀.₁₈₇₅P on Ge(110)", "family": "junctions between semiconductors of different families", "design": {"substrate": "Ge", "face": "110", "first": "ZnSe", "second": "In0.375Al0.4375Ga0.1875P"}, "junction": "ZnSe/In₀.₃₇₅Al₀.₄₃₇₅Ga₀.₁₈₇₅P on Ge(110)", "substrate": "Ge", "face": "110", "method": "VASP. Each layer is strained to the substrate's lattice and relaxed in r²SCAN+rVV10. Its band edges are HSE06's, plus the shift that spin–orbit coupling gives the valence edge in r²SCAN. A superlattice of the two, relaxed in r²SCAN, lines them up. An alloy's conduction edge is the centre of its lowest unfolded valley. Its valence edge comes from the centre of its cell's three top levels, split again by the standard three-band formula, with its parents' calculated splitting under this strain and the cell's own strength of spin–orbit coupling.", "check_against_measurements": {"summary": "Against 14 measured junctions between families, the barrier for holes missed by 0.38 eV on average and by up to 0.75. Ten have germanium or its tin alloy as one side, six of them from one laboratory, and all ten steps came out too large in size. Only two join a III–V to a II–VI, and both came out about 0.2 eV too small. The other two, with silicon and copper chloride, came out 0.6 eV too small, and silicon-rich layers were left out of these rules after that was seen. Ten were measured on (001), where the offset depends on the interface's make-up, and all were calculated on (110). Barriers for electrons missed by 0.34 on average, their changes were no better than predicting none, and the gaps weren't scored.", "properties": {"barrier for holes": {"bar": "missed, with values 0.38 eV off on average against a bar of 0.34, though its error in a change is 0.17 where predicting no change has 0.49", "least_change_taken_as_resolved": "0.65 eV"}}, "failed": {"barrier for electrons": "an error in a change of 0.34 eV, against a bar of 0.17 and 0.33 for predicting no change"}}, "limits": "The atoms are at rest and the interfaces abrupt. Each layer is taken as coherent and uniform, whether or not it could be grown so. This method's gaps are mostly too small, by up to about 0.3 eV in cubic III–V compounds, 0.5 in cubic II–VI ones and 0.9 in ZnO, so it can close a narrow gap that is really open. Real interfaces between families mix and dope each other, which is left out. Against the centre of the top levels in cells of 256 atoms, in r²SCAN without spin–orbit coupling, an alloy's valence edge was mostly within 0.04 eV, but up to 0.12 too low in alloys of very unlike anions, whose highest, partly localised level lay up to 0.18 above it. The small cell also mixes the valleys, so the conduction edge can lie 0.3 eV above the cell's lowest level, and is then uncertain by about 0.1.", "definition": "A barrier is the step in energy that a carrier meets in passing from the first layer into the second, as the mean of the superlattice's two interfaces. For electrons it is the second layer's conduction edge less the first's, and for holes the first layer's valence edge less the second's.", "barriers_eV": {"HSE06": {"electrons": 0.12, "holes": -0.382}, "HSE06 with spin–orbit coupling": {"electrons": 0.12, "holes": -0.273}}, "alignment_as_calculated": "of type II, with electrons in the first layer and holes in the second, whose edges lie 2.05 eV apart, though its smaller barrier is near enough to zero for the method's error to change the type", "first_layer": {"material": "ZnSe", "cell": "four atoms", "unstrained_a_by_Vegards_law_A": 5.647, "mean_strain_in_plane_percent": 0.05, "strain_along_growth_axis_percent": -0.03, "mean_tensile_stress_in_plane_GPa": 0.1, "mean_bond_lengths_A": {"Zn–Se": 2.446}, "band_gap_eV": {"HSE06": 2.442, "HSE06 with spin–orbit coupling": 2.319}, "HSE06_valleys_above_conduction_edge_eV": {"Γ": [0.0], "L": [1.22, 1.22, 1.22, 1.22], "X": [1.38, 1.38, 1.39], "Δ": [1.51, 1.51, 1.51]}, "r2SCAN_splitting_of_top_two_valence_bands_eV": 0.002, "structure_before_relaxing": {"cell_A": [[3.995, 0.0, 0.0], [0.0, 5.65, 0.0], [0.0, 0.0, 3.992]], "symbols": ["Zn", "Se", "Zn", "Se"], "positions_A": [[0.0, 0.0, 0.998], [0.0, 1.412, 2.994], [1.998, 2.825, 2.994], [1.998, 4.238, 0.998]]}, "structure_after_relaxing": {"cell_A": [[3.995, 0.0, 0.0], [0.0, 5.65, 0.0], [0.0, 0.0, 3.992]], "symbols": ["Zn", "Se", "Zn", "Se"], "positions_A": [[0.0, 0.0, 0.998], [0.0, 1.412, 2.994], [1.998, 2.825, 2.994], [1.998, 4.238, 0.998]]}}, "second_layer": {"material": "In0.375Al0.4375Ga0.1875P", "cell": "one special quasirandom structure of 32 atoms", "unstrained_a_by_Vegards_law_A": 5.616, "mean_strain_in_plane_percent": 0.61, "strain_along_growth_axis_percent": -0.46, "mean_tensile_stress_in_plane_GPa": 1.2, "mean_bond_lengths_A": {"Al–P": 2.384, "Ga–P": 2.391, "In–P": 2.53}, "band_gap_eV": {"HSE06": 2.18, "HSE06 with spin–orbit coupling": 2.166}, "HSE06_valleys_above_conduction_edge_eV": {"X": [0.08, 0.08, 0.0], "Δ": [0.16, 0.16, 0.1], "Γ": [0.37], "L": [0.45, 0.46, 0.56, 0.52]}, "splitting_of_top_two_valence_bands_from_its_parents_under_this_strain_eV": 0.053, "small_cells_own_highest_level_above_the_valence_edge_eV": 0.026, "structure_before_relaxing": {"cell_A": [[7.99, 0.0, 0.0], [0.0, 11.3, 0.0], [0.0, 0.0, 7.914]], "symbols": ["In", "P", "Ga", "P", "Al", "P", "Ga", "P", "Al", "P", "Ga", "P", "Al", "P", "In", "P", "In", "P", "Al", "P", "In", "P", "Al", "P", "In", "P", "Al", "P", "Al", "P", "In", "P"], "positions_A": [[0.0, 0.0, 0.989], [0.0, 1.412, 2.968], [1.998, 2.825, 2.968], [1.998, 4.238, 0.989], [0.0, 0.0, 4.946], [0.0, 1.412, 6.924], [1.998, 2.825, 6.924], [1.998, 4.238, 4.946], [0.0, 5.65, 0.989], [0.0, 7.062, 2.968], [1.998, 8.475, 2.968], [1.998, 9.888, 0.989], [0.0, 5.65, 4.946], [0.0, 7.062, 6.924], [1.998, 8.475, 6.924], [1.998, 9.888, 4.946], [3.995, 0.0, 0.989], [3.995, 1.412, 2.968], [5.993, 2.825, 2.968], [5.993, 4.238, 0.989], [3.995, 0.0, 4.946], [3.995, 1.412, 6.924], [5.993, 2.825, 6.924], [5.993, 4.238, 4.946], [3.995, 5.65, 0.989], [3.995, 7.062, 2.968], [5.993, 8.475, 2.968], [5.993, 9.888, 0.989], [3.995, 5.65, 4.946], [3.995, 7.062, 6.924], [5.993, 8.475, 6.924], [5.993, 9.888, 4.946]]}, "structure_after_relaxing": {"cell_A": [[7.99, 0.0, 0.0], [0.0, 11.3, 0.0], [0.0, 0.0, 7.906]], "symbols": ["In", "P", "Ga", "P", "Al", "P", "Ga", "P", "Al", "P", "Ga", "P", "Al", "P", "In", "P", "In", "P", "Al", "P", "In", "P", "Al", "P", "In", "P", "Al", "P", "Al", "P", "In", "P"], "positions_A": [[0.001, 0.045, 1.018], [-0.003, 1.527, 3.072], [1.963, 2.874, 2.993], [1.892, 4.162, 1.0], [0.006, 0.048, 4.909], [-0.001, 1.483, 6.811], [1.965, 2.872, 6.884], [1.995, 4.268, 4.924], [0.002, 5.589, 1.025], [-0.002, 7.016, 2.97], [1.965, 8.425, 3.0], [1.997, 9.8, 1.083], [-0.0, 5.595, 4.91], [0.003, 6.834, 6.92], [1.964, 8.415, 6.885], [1.891, 9.914, 4.847], [3.991, 0.046, 1.018], [3.993, 1.64, 2.964], [6.021, 2.876, 2.992], [6.106, 4.155, 0.997], [3.994, 0.047, 4.911], [3.994, 1.596, 6.916], [6.022, 2.873, 6.882], [5.993, 4.266, 4.923], [3.997, 5.591, 1.034], [3.995, 7.126, 3.078], [6.022, 8.429, 2.998], [5.991, 9.802, 1.083], [3.993, 5.603, 4.905], [3.997, 6.947, 6.814], [6.031, 8.418, 6.882], [6.106, 9.919, 4.842]]}}, "superlattice_before_relaxing": {"cell_A": [[7.99, 0.0, 0.0], [0.0, 11.3, 0.0], [0.0, 0.0, 31.778]], "symbols": ["Zn", "Se", "Zn", "Se", "Zn", "Se", "Zn", "Se", "Zn", "Se", "Zn", "Se", "Zn", "Se", "Zn", "Se", "Zn", "Se", "Zn", "Se", "Zn", "Se", "Zn", "Se", "Zn", "Se", "Zn", "Se", "Zn", "Se", "Zn", "Se", "Zn", "Se", "Zn", "Se", "Zn", "Se", "Zn", "Se", "Zn", "Se", "Zn", "Se", "Zn", "Se", "Zn", "Se", "Zn", "Se", "Zn", "Se", "Zn", "Se", "Zn", "Se", "Zn", "Se", "Zn", "Se", "Zn", "Se", "Zn", "Se", "In", "P", "Ga", "P", "Al", "P", "Ga", "P", "Al", "P", "Ga", "P", "Al", "P", "In", "P", "In", "P", "Al", "P", "In", "P", "Al", "P", "In", "P", "Al", "P", "Al", "P", "In", "P", "In", "P", "Ga", "P", "Al", "P", "Ga", "P", "Al", "P", "Ga", "P", "Al", "P", "In", "P", "In", "P", "Al", "P", "In", "P", "Al", "P", "In", "P", "Al", "P", "Al", "P", "In", "P"], "positions_A": [[7.99, 0.0, 0.998], [7.99, 1.412, 2.994], [1.998, 2.825, 2.994], [1.998, 4.238, 0.998], [7.99, 0.0, 4.99], [7.99, 1.412, 6.986], [1.998, 2.825, 6.986], [1.998, 4.238, 4.99], [7.99, 0.0, 8.981], [7.99, 1.412, 10.977], [1.998, 2.825, 10.977], [1.998, 4.238, 8.981], [7.99, 0.0, 12.973], [7.99, 1.412, 14.969], [1.998, 2.825, 14.969], [1.998, 4.238, 12.973], [7.99, 5.65, 0.998], [7.99, 7.062, 2.994], [1.998, 8.475, 2.994], [1.998, 9.888, 0.998], [7.99, 5.65, 4.99], [7.99, 7.062, 6.986], [1.998, 8.475, 6.986], [1.998, 9.888, 4.99], [7.99, 5.65, 8.981], [7.99, 7.062, 10.977], [1.998, 8.475, 10.977], [1.998, 9.888, 8.981], [7.99, 5.65, 12.973], [7.99, 7.062, 14.969], [1.998, 8.475, 14.969], [1.998, 9.888, 12.973], [3.995, 0.0, 0.998], [3.995, 1.412, 2.994], [5.993, 2.825, 2.994], [5.993, 4.238, 0.998], [3.995, 0.0, 4.99], [3.995, 1.412, 6.986], [5.993, 2.825, 6.986], [5.993, 4.238, 4.99], [3.995, 0.0, 8.981], [3.995, 1.412, 10.977], [5.993, 2.825, 10.977], [5.993, 4.238, 8.981], [3.995, 0.0, 12.973], [3.995, 1.412, 14.969], [5.993, 2.825, 14.969], [5.993, 4.238, 12.973], [3.995, 5.65, 0.998], [3.995, 7.062, 2.994], [5.993, 8.475, 2.994], [5.993, 9.888, 0.998], [3.995, 5.65, 4.99], [3.995, 7.062, 6.986], [5.993, 8.475, 6.986], [5.993, 9.888, 4.99], [3.995, 5.65, 8.981], [3.995, 7.062, 10.977], [5.993, 8.475, 10.977], [5.993, 9.888, 8.981], [3.995, 5.65, 12.973], [3.995, 7.062, 14.969], [5.993, 8.475, 14.969], [5.993, 9.888, 12.973], [0.001, 0.045, 16.985], [7.987, 1.527, 19.039], [1.963, 2.874, 18.96], [1.892, 4.162, 16.967], [0.006, 0.048, 20.876], [7.989, 1.483, 22.778], [1.965, 2.872, 22.851], [1.995, 4.268, 20.891], [0.002, 5.589, 16.992], [7.988, 7.016, 18.937], [1.965, 8.425, 18.967], [1.997, 9.8, 17.05], [7.99, 5.595, 20.877], [0.003, 6.834, 22.887], [1.964, 8.415, 22.852], [1.891, 9.914, 20.814], [3.991, 0.046, 16.985], [3.993, 1.64, 18.931], [6.021, 2.876, 18.959], [6.106, 4.155, 16.965], [3.994, 0.047, 20.878], [3.994, 1.596, 22.883], [6.022, 2.873, 22.849], [5.993, 4.266, 20.89], [3.997, 5.591, 17.001], [3.995, 7.126, 19.046], [6.022, 8.429, 18.965], [5.991, 9.802, 17.05], [3.993, 5.603, 20.872], [3.997, 6.947, 22.781], [6.031, 8.418, 22.849], [6.106, 9.919, 20.809], [0.001, 0.045, 24.89], [7.987, 1.527, 26.945], [1.963, 2.874, 26.866], [1.892, 4.162, 24.872], [0.006, 0.048, 28.782], [7.989, 1.483, 30.683], [1.965, 2.872, 30.756], [1.995, 4.268, 28.796], [0.002, 5.589, 24.898], [7.988, 7.016, 26.843], [1.965, 8.425, 26.872], [1.997, 9.8, 24.956], [7.99, 5.595, 28.782], [0.003, 6.834, 30.793], [1.964, 8.415, 30.757], [1.891, 9.914, 28.72], [3.991, 0.046, 24.89], [3.993, 1.64, 26.837], [6.021, 2.876, 26.865], [6.106, 4.155, 24.87], [3.994, 0.047, 28.784], [3.994, 1.596, 30.789], [6.022, 2.873, 30.755], [5.993, 4.266, 28.796], [3.997, 5.591, 24.906], [3.995, 7.126, 26.951], [6.022, 8.429, 26.871], [5.991, 9.802, 24.956], [3.993, 5.603, 28.778], [3.997, 6.947, 30.687], [6.031, 8.418, 30.755], [6.106, 9.919, 28.714]]}, "superlattice_after_relaxing": {"cell_A": [[7.99, 0.0, 0.0], [0.0, 11.3, 0.0], [0.0, 0.0, 31.778]], "symbols": ["Zn", "Se", "Zn", "Se", "Zn", "Se", "Zn", "Se", "Zn", "Se", "Zn", "Se", "Zn", "Se", "Zn", "Se", "Zn", "Se", "Zn", "Se", "Zn", "Se", "Zn", "Se", "Zn", "Se", "Zn", "Se", "Zn", "Se", "Zn", "Se", "Zn", "Se", "Zn", "Se", "Zn", "Se", "Zn", "Se", "Zn", "Se", "Zn", "Se", "Zn", "Se", "Zn", "Se", "Zn", "Se", "Zn", "Se", "Zn", "Se", "Zn", "Se", "Zn", "Se", "Zn", "Se", "Zn", "Se", "Zn", "Se", "In", "P", "Ga", "P", "Al", "P", "Ga", "P", "Al", "P", "Ga", "P", "Al", "P", "In", "P", "In", "P", "Al", "P", "In", "P", "Al", "P", "In", "P", "Al", "P", "Al", "P", "In", "P", "In", "P", "Ga", "P", "Al", "P", "Ga", "P", "Al", "P", "Ga", "P", "Al", "P", "In", "P", "In", "P", "Al", "P", "In", "P", "Al", "P", "In", "P", "Al", "P", "Al", "P", "In", "P"], "positions_A": [[7.995, 0.133, 0.871], [7.996, 1.377, 2.996], [2.001, 2.778, 3.002], [1.993, 4.168, 0.977], [7.998, -0.045, 4.98], [7.999, 1.383, 6.967], [2.005, 2.8, 6.971], [2.004, 4.223, 4.975], [8.0, -0.032, 8.962], [8.001, 1.376, 10.958], [2.009, 2.785, 10.977], [2.007, 4.202, 8.978], [7.997, -0.044, 12.942], [7.99, 1.421, 14.903], [1.974, 2.898, 15.079], [2.005, 4.192, 12.975], [8.001, 5.633, 0.922], [7.994, 7.028, 2.952], [2.003, 8.447, 2.987], [1.996, 9.96, 1.048], [7.999, 5.637, 4.969], [8.0, 7.025, 6.986], [2.005, 8.435, 6.991], [2.004, 9.842, 4.993], [8.002, 5.618, 8.989], [8.001, 7.031, 10.993], [2.008, 8.446, 10.984], [2.006, 9.854, 8.981], [7.998, 5.588, 12.969], [7.992, 6.982, 15.007], [1.987, 8.479, 15.04], [2.0, 9.844, 12.99], [3.989, 0.131, 0.921], [3.998, 1.383, 3.032], [5.999, 2.771, 3.007], [6.001, 4.17, 0.978], [4.002, -0.047, 5.003], [4.004, 1.387, 6.983], [6.004, 2.8, 6.97], [6.002, 4.223, 4.973], [4.005, -0.035, 8.97], [4.006, 1.373, 10.964], [6.004, 2.785, 10.975], [6.005, 4.203, 8.977], [4.003, -0.04, 12.955], [3.996, 1.468, 14.89], [6.016, 2.901, 15.076], [5.999, 4.192, 12.972], [3.987, 5.633, 0.917], [4.0, 7.023, 2.952], [5.996, 8.451, 2.982], [5.993, 9.966, 1.043], [4.003, 5.633, 4.965], [4.005, 7.028, 6.973], [6.004, 8.435, 6.99], [6.0, 9.843, 4.992], [4.006, 5.612, 8.964], [4.005, 7.034, 10.952], [6.004, 8.445, 10.982], [6.004, 9.854, 8.98], [4.002, 5.592, 12.922], [3.997, 7.062, 14.875], [6.006, 8.482, 15.04], [6.004, 9.843, 12.988], [-0.006, -0.066, 17.092], [7.979, 1.558, 19.032], [1.955, 2.919, 18.959], [1.884, 4.228, 16.995], [-0.003, 0.094, 20.887], [7.98, 1.515, 22.795], [1.958, 2.903, 22.866], [1.988, 4.286, 20.908], [-0.003, 5.632, 17.06], [7.979, 7.055, 18.98], [1.955, 8.456, 18.966], [1.993, 9.729, 16.988], [7.981, 5.612, 20.895], [-0.005, 6.869, 22.889], [1.956, 8.452, 22.84], [1.883, 9.961, 20.806], [3.989, -0.056, 17.048], [3.986, 1.667, 18.887], [6.013, 2.919, 18.956], [6.101, 4.227, 16.996], [3.986, 0.097, 20.87], [3.986, 1.625, 22.89], [6.012, 2.902, 22.865], [5.982, 4.283, 20.907], [3.992, 5.613, 17.089], [3.987, 7.172, 19.092], [6.014, 8.459, 18.971], [5.986, 9.727, 16.992], [3.986, 5.625, 20.899], [3.989, 6.979, 22.799], [6.022, 8.454, 22.838], [6.097, 9.966, 20.803], [-0.008, 0.076, 24.906], [7.98, 1.559, 26.96], [1.958, 2.908, 26.863], [1.885, 4.198, 24.877], [-0.001, 0.088, 28.809], [7.984, 1.479, 30.739], [1.988, 2.805, 30.658], [1.993, 4.301, 28.793], [-0.007, 5.622, 24.896], [7.981, 7.042, 26.835], [1.957, 8.454, 26.866], [1.988, 9.83, 24.952], [7.984, 5.633, 28.782], [-0.001, 6.891, 30.763], [1.978, 8.408, 30.688], [1.89, 9.958, 28.705], [3.984, 0.076, 24.9], [3.988, 1.672, 26.849], [6.014, 2.911, 26.869], [6.098, 4.189, 24.878], [3.993, 0.081, 28.805], [4.0, 1.555, 30.859], [6.003, 2.835, 30.698], [5.985, 4.297, 28.803], [3.991, 5.627, 24.928], [3.989, 7.156, 26.977], [6.016, 8.457, 26.864], [5.983, 9.83, 24.952], [3.99, 5.646, 28.821], [3.992, 6.929, 30.781], [6.007, 8.407, 30.687], [6.098, 9.958, 28.699]]}, "run_times": ["r²SCAN+rVV10 relaxation of a strained layer in VASP, 2 runs (4 to 32 atoms): 89 to 1,036 s each on 16 vCPUs (AMD EPYC).", "r²SCAN and HSE06 levels of a strained layer in VASP, 2 runs (4 to 32 atoms): 162 to 1,463 s each on 16 vCPUs (AMD EPYC).", "r²SCAN levels of a strained layer, without and with spin–orbit coupling, in VASP, 2 runs (4 to 32 atoms): 37 to 416 s each on 16 vCPUs (Intel Xeon).", "r²SCAN relaxation of the superlattice in VASP (128 atoms): 3,194 s on 60 vCPUs (AMD EPYC)."]}